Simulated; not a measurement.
{"formula": "AgCuSb2Se4", "space_group": "C2", "property": "optical response and colour of a metal", "method": {"name": "r²SCAN+rVV10", "program": "dft", "known_error": "In our tests on 21 metals, its reflectance near 633 nm missed the measured one by 4 percentage points in the median, but by 19 to 28 in copper, TiN and AuAl₂, and in an earlier test by 38 in VN."}, "notes": ["The spectrum is that of independent particles, without local fields or spin–orbit coupling. The free electrons' damping isn't calculated, but taken as 0.1 eV. The transitions between bands are smeared by 0.1 eV, and their lifetimes, which would smooth peaks and dips, are left out.", "A reflectance is a flat surface's at normal incidence, and the colour is that of its mirror reflection in daylight. They and ε are means over polarisations. The film is free-standing and has that mean ε, and the sunlight is AM1.5G. The sphere is far smaller than the wavelength, and a value for a range is a mean over photon energy.", "The remaining notes are on the crystal's structure and ground state.", "r²SCAN+rVV10 puts Cu's and Ag's filled d levels too high, so such a compound's gap is typically 0.6 to 1.1 eV too narrow, and can close."], "caution": "Some of these results are doubtful; see the notes after them.", "values": {"unscreened_plasma_energy_of_free_electrons_eV": null, "polarisation_of_plasmon_and_onset": "none, as they are those of the mean ε", "lowest_plasmon_eV": null, "interband_onset_eV": 0.51, "reflectance_percent": {"450 nm": 47, "550 nm": 47, "633 nm": 46, "650 nm": 46}, "permittivity_at_633_nm": {"ε1": 17, "ε2": 16}, "interband_ε2": {"0.5 eV": 0.92, "0.75 eV": 2.3, "1 eV": 4.6, "1.25 eV": 5.6, "1.5 eV": 11, "2 eV": 17, "3 eV": 16, "5 eV": 8.3}, "colour_CIELAB": {"L*": 74, "a*": -1, "b*": 1, "C*": 1}, "sunlight_absorbed_by_an_opaque_piece_percent": 56, "daylight_through_a_10_nm_film_percent": 24, "width_of_hyperbolic_range_eV": 0.0, "absorption_of_a_small_sphere_in_water_um2_per_um3": {"400 to 700 nm": 9.4, "700 to 1350 nm": 1.7}, "mean_interband_ε2_from_800_to_2500_nm": 4.8}, "structure": {"cell": {"a": 13.141, "b": 4.528, "c": 6.884, "beta": 106.73}, "sites": [["Ag", "2a", 0, 0, 0], ["Cu", "2b", 0, 0.4859, 0.5], ["Sb", "4c", 0.2495, 0.867, 0.7446], ["Se", "4c", 0.1197, 0.7559, 0.3542], ["Se", "4c", 0.119, 0.2735, 0.8095]], "relaxed_in": "r²SCAN+rVV10", "starting_structure": "a calculated one from the Alexandria database"}, "ground_state": {"method": "r²SCAN+rVV10", "program": "dft", "energy_above_hull_meV_per_atom": 45, "magnetic_order": "none"}, "notes_on_the_results": {"notes": ["In this method it is a semimetal, whose few free carriers depend on how the Fermi level is smeared. Their plasma energy comes out under 0.1 eV, which is too rough to count as a value, and the plasmon gets none either.", "Up to 8 eV, the mean ε₂ of the transitions between bands has a local peak of 18 at 2.2 eV. It first reaches 1 at 0.51 eV.", "At 633 nm, by axis, ε is 15 + 21i at 15° from c, 17 + 10i along b and 19 + 18i at 32° from a. Depending on the polarisation, the reflectance runs from 42 to 54%, a contrast of 12 points.", "The absorption of a small sphere of it in water has no strong, clear peak between 0.5 and 5 eV, but rises to 56 μm² per μm³ by 5 eV. The sphere's plasmon needs ε₁ near −3.5 and a small ε₂.", "From 3.59 eV to 5.26 eV, ε₁ is negative for one polarisation and positive for another, and that is the widest of several such stretches. But to count as hyperbolic it has to be larger in size than ε₂ in both, and no such range is 0.05 eV wide. Within that stretch it comes nearest at 4.48 eV, where ε is −2.1 + 8.4i at 44° from c and 1.8 + 9.1i at 28° from a."]}, "run_times": {"this_property": ["r²SCAN+rVV10 single point with independent-particle optics (8 atoms, 200 k-points, 55 empty bands): 23 min on 4 vCPUs (AMD EPYC)."]}}